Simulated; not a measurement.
{"formula": "NaMo6Cl13", "space_group": "P-1", "property": "effective masses", "method": {"name": "r²SCAN+U+rVV10 without spin–orbit coupling or phonons, as the bare bands' conductivity masses, averaged over each edge's carriers at 300 K", "program": "The DFT code and BoltzTraP2 26.3.1"}, "notes": ["A carrier's mass is the harmonic mean over directions.", "The distance to the next band is the least at one k-point, among the states within 0.1 eV of the edge.", "A density-of-states mass gives the effective density of states at 300 K, and can lie under the conductivity mass where a band isn't parabolic.", "Values are capped at 50 mₑ. A heavier mass is only rough, and the interpolation's noise can make it far too light.", "Coordinates of k are in the reciprocal axes of the conventional cell.", "The remaining notes are on the crystal's structure and ground state.", "A U works against bonds between atoms of Mo or W, and favours moments in their place. There are such bonds in this crystal, whose energy above the hull may therefore be much too high, unless the competing phases have them too.", "In our tests on five chlorides and bromides, the gap in r²SCAN with a U was up to 1.5 eV too narrow."], "caution": "Some of these results are doubtful; see the notes after them.", "values": {"electron_mass_mₑ": "over 50", "electron_masses_by_direction_mₑ": {"at 5° from [011]": "over 50", "at 23° from b": "over 50", "normal to the bc plane": "over 50"}, "electron_density_of_states_mass_mₑ": 19, "effective_density_of_conduction_states_at_300_K_per_cm3": 2.1e+21, "conduction_bottom_at": "Γ", "distance_to_the_next_conduction_band_eV": 0.08, "hole_mass_mₑ": 17, "hole_masses_by_direction_mₑ": {"at 5° from a": 8.3, "at 18° from [111]": 28, "at 18° from [01−1]": 41}, "hole_density_of_states_mass_mₑ": 13, "effective_density_of_valence_states_at_300_K_per_cm3": 1.1e+21, "valence_top_at": "near k = (0.27, 0.4, −0.33)", "distance_to_the_next_valence_band_eV": 0.0}, "structure": {"cell": {"a": 8.853, "b": 8.976, "c": 13.871, "alpha": 96.46, "beta": 101.19, "gamma": 115.51}, "sites": [["Na", "2i", -0.007, 0.2386, 0.2761], ["Mo", "2i", 0.2935, 0.9913, 0.4361], ["Mo", "2i", 0.3081, 0.3789, 0.043], ["Mo", "2i", 0.3642, 0.5443, 0.9008], ["Mo", "2i", 0.3961, 0.7677, 0.4745], ["Mo", "2i", 0.4429, 0.0072, 0.6202], ["Mo", "2i", 0.4543, 0.3065, 0.913], ["Cl", "2i", 0.024, -0.0128, 0.3573], ["Cl", "2i", 0.0517, 0.2119, 0.0955], ["Cl", "2i", 0.1428, 0.2416, 0.8664], ["Cl", "2i", 0.1465, 0.7722, 0.5296], ["Cl", "2i", 0.1817, 0.5816, 0.7611], ["Cl", "2i", 0.2311, 0.616, 0.0306], ["Cl", "2i", 0.2614, 0.4626, 0.4348], ["Cl", "2i", 0.2561, 0.7631, 0.2978], ["Cl", "2i", 0.3444, 0.2158, 0.5759], ["Cl", "2i", 0.3765, 0.0316, 0.7916], ["Cl", "2i", 0.4036, 0.1542, 0.0525], ["Cl", "2i", 0.4576, 0.2072, 0.3465], ["Cl", "2i", 0.484, 0.5244, 0.218]], "relaxed_in": "r²SCAN+U+rVV10 (U = 2.7 eV on Mo)", "starting_structure": "a calculated one from the Materials Project"}, "ground_state": {"method": "r²SCAN+U+rVV10", "program": "dft", "energy_above_hull_meV_per_atom": 287, "magnetic_order": "none"}, "notes_on_the_results": {"notes": ["The conduction band comes within 0.02 eV of its bottom at a point near k = (0.27, 0.4, −0.33) too.", "Electrons, whose edge lies at Γ: 340 mₑ at 5° from [011], 1500 at 23° from b and 6800 normal to the bc plane, with a harmonic mean of 810. Their band comes within 0.02 eV of that edge at a point near k = (0.27, 0.4, −0.33), where the gap counts as direct. Their density-of-states mass, with all bands and valleys, is 19.1 mₑ. At the edge's own wavevector, the next band lies 0.08 eV higher. Among the states within 0.1 eV of the edge, that vertical distance is no smaller.", "HSE06 puts the conduction bottom at zone-boundary point k = (0.5, 0, 0), so the electrons' masses may differ from these.", "A check of the slopes at some points suggests that the interpolation makes the holes about 9% too heavy.", "The remaining notes are on the crystal's structure and ground state.", "The lowest calculated mixture of competing phases rests on the fitted energy of Mo, with which that metal's compounds are usually off by 0.1 eV for each of its atoms, and seldom by over 0.3. Alloys and other metal-rich compounds of Mo are left out in r²SCAN+U+rVV10, and one of them might lower the mixture."], "on_the_method": {"known_error": "We have no test on bands as narrow as its electrons' and holes', whose masses depend strongly on the functional and the U, and whose real carriers often hop as small polarons."}}, "run_times": {"this_property": ["r²SCAN+U+rVV10 single point with band energies, 6 runs (40 atoms, 48 k-points): from 30 s (bands at 2 k-points) to 2.5 min (bands at 320 k-points) on 16 vCPUs (AMD EPYC), summing to 9.1 min.", "BoltzTraP2, band interpolation and Boltzmann transport (40 atoms, 29 bands, 309 irreducible k-points): 9 s on 4 vCPUs (AMD EPYC).", "Together these used 2.4 vCPU-hours."]}}